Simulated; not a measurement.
{"material": "amorphous La₀.₉Si₀.₁O₁.₅₅ on Si₃Ge", "family": "amorphous insulators on silicon, germanium and other cubic channels", "design": {"channel": "Si3Ge", "host": "La", "guest": "Si", "share": 0.1, "nitrogen": 0}, "what": "one periodic stack of amorphous La₀.₉Si₀.₁O₁.₅₅ and Si₃Ge(001), with two interfaces", "formula": "La36Ge24O78Si68", "method": "A stack is periodic, with two abrupt interfaces on Si₃Ge(001), and has no native oxide, interlayer, hydrogen or fixed charge. The insulator has just enough extra anions to take the electrons of the faces' cut bonds. The channel is an unstrained, ordered cell of eight atoms, and not a random alloy. The insulator was melted and quenched between the faces by the learned potential PET-MAD, with every mass set to 25 u, under restraints that keep the channel whole, its back bonds free of anions, the anions apart and the film unpolarised. Then r²SCAN relaxed it for up to about eight steps at one k-point, with the channel's inner planes held, and lined up the two sides by the potentials at their atoms. The insulator's edges are medians over 6 cells of the glass alone, which PET-MAD quenched and r²SCAN relaxed. They are from PBE0 with 1/ε∞ of exact exchange, in one snapshot of PET-MAD's zero-point and 300 K vibrations. The channel's edges are HSE06's at r²SCAN's lattice, with the valence edge raised as spin–orbit coupling raises r²SCAN's. The code is our DFT code, but for the channel's lattice and spin–orbit shift and the glass's ε∞, which are VASP's.", "check_against_measurements": {"summary": "This method failed its check, against internal photoemission from one group on 12 channels and photoemission from seven groups on silicon. Between channels, a change in the insulator's conduction edge over the channel's valence edge was 0.68 eV off (root mean square), where 0.5 was allowed and predicting no change gives 0.70. A change of insulator was 0.69 eV off for electrons, against 0.64, and 0.87 for holes, against 0.92. Without silica, both were about twice as far off as predicting no change. Against internal photoemission, the conduction edges of insulators other than silica lay 0.5 eV too low on silicon, on average, and 0.5 eV too high on germanium. Barriers for holes were 0.7 eV too high on average, and Al₂O₃'s and HfO₂'s on silicon 0.9 to 2.3 eV too high. Nine of the alloy channels weren't compared, SiGe among them. The channel's gap, which the barrier for electrons subtracts, is unchecked, as are the density, the permittivity and the bonds.", "properties": {}}, "caveats": ["The potential feels no long-range field, and it sets where the ions near the interface end up, and so the interface's dipole. Melting eight pairs again in r²SCAN moved their mean barriers by up to 0.7 eV, and the standard errors leave that out.", "A stack has a gap if r²SCAN gives it over 0.3 eV at its one k-point. The others are averaged in, and the mean is unsound if they are the majority.", "By our own rule, a cell is partly crystallised if its cations' strongest Bragg peak is over half a perfect crystal's. Glassy ones have 0.15 to 0.4 of it, and some lie between.", "The hybrid's gaps of these glasses can miss those of real films by about 2 eV either way. Silica's is 9.9 eV against a measured 8.9 (Afanas'ev and Stesmans, 2000)."], "against_photoemission": "This very pair wasn't compared. In the check's AlLaO₃ on Si, the insulator's conduction edge over the channel's valence edge is within 0.1 eV of one group's measured value, and the barrier for holes is 0.36 eV above what follows from that group's gap of the insulator. In the check's LaLuO₃ on Si, the insulator's conduction edge over the channel's valence edge is 0.12 eV below one group's measured value, and the barrier for holes is 0.21 eV above what follows from that group's gap of the insulator. In the check's LaScO₃ on Si, the insulator's conduction edge over the channel's valence edge is 0.18 eV below one group's measured value, and the barrier for holes is within 0.1 eV of what follows from that group's gap of the insulator. This design may miss by another amount.", "this_stack": {"electron_barrier_ev": 2.263, "hole_barrier_ev": 2.264, "r2scan_gap_at_one_k_point_ev": 1.057}, "mean_of_all_stacks": {"electron_barrier_ev": 2.328, "hole_barrier_ev": 2.198, "percent_with_a_gap": 80.0}, "partly_crystallised": false, "strongest_bragg_peak_of_the_cations": 0.346, "mean_atom_of_the_channel_faces": {"bonds_to_insulator_anions": 2.0, "bonds_to_insulator_cations": 0.0, "bonds_along_the_face": 0.0, "share_with_under_four_bonds": 0.0}, "largest_force_left_ev_angstrom": 0.283, "quench_ps": 13.8, "structure_from_learned_potential": {"lattice_angstrom": [[10.99, 0.0, 0.0], [0.0, 10.99, 0.0], [0.0, 0.0, 31.709]], "sites_fractional": [["Si", 0.0267, 0.0146, 0.4323], ["Si", 0.2273, 0.2272, 0.4318], ["Si", 0.9852, 0.4669, 0.4402], ["Si", 0.2773, 0.7623, 0.4325], ["Si", 0.4771, 0.9752, 0.4351], ["Si", 0.7741, 0.265, 0.4349], ["Si", 0.5187, 0.5192, 0.4336], ["Si", 0.7263, 0.7228, 0.4366], ["Ge", 0.1192, 0.3708, 0.3906], ["Si", 0.3773, 0.1227, 0.3917], ["Ge", 0.1298, 0.8686, 0.3905], ["Si", 0.3816, 0.6243, 0.3895], ["Ge", 0.6278, 0.3719, 0.3923], ["Si", 0.8795, 0.1233, 0.3916], ["Ge", 0.6232, 0.8681, 0.3921], ["Si", 0.8801, 0.6197, 0.3972], ["Si", 0.9972, 0.2472, 0.346], ["Ge", 0.2517, 0.0003, 0.346], ["Si", 0.9967, 0.7451, 0.3491], ["Ge", 0.2498, 0.4995, 0.3474], ["Si", 0.4997, 0.2489, 0.3479], ["Ge", 0.7499, 0.9996, 0.348], ["Si", 0.4999, 0.7494, 0.3457], ["Ge", 0.7546, 0.503, 0.348], ["Si", 0.1236, 0.1264, 0.3033], ["Si", 0.3764, 0.3736, 0.3033], ["Si", 0.1236, 0.6264, 0.3033], ["Si", 0.3764, 0.8736, 0.3033], ["Si", 0.6236, 0.1264, 0.3033], ["Si", 0.8764, 0.3736, 0.3033], ["Si", 0.6236, 0.6264, 0.3033], ["Si", 0.8764, 0.8736, 0.3033], ["Si", 0.9986, 0.0014, 0.2609], ["Si", 0.2514, 0.2486, 0.2609], ["Si", 0.9986, 0.5014, 0.2609], ["Si", 0.2514, 0.7486, 0.2609], ["Si", 0.4986, 0.0014, 0.2609], ["Si", 0.7514, 0.2486, 0.2609], ["Si", 0.4986, 0.5014, 0.2609], ["Si", 0.7514, 0.7486, 0.2609], ["Ge", 0.1236, 0.3736, 0.2176], ["Si", 0.3764, 0.1264, 0.2176], ["Ge", 0.1236, 0.8736, 0.2176], ["Si", 0.3764, 0.6264, 0.2176], ["Ge", 0.6236, 0.3736, 0.2176], ["Si", 0.8764, 0.1264, 0.2176], ["Ge", 0.6236, 0.8736, 0.2176], ["Si", 0.8764, 0.6264, 0.2176], ["Si", 0.9986, 0.2486, 0.1733], ["Ge", 0.2514, 0.0014, 0.1733], ["Si", 0.9986, 0.7486, 0.1733], ["Ge", 0.2514, 0.5014, 0.1733], ["Si", 0.4986, 0.2486, 0.1733], ["Ge", 0.7514, 0.0014, 0.1733], ["Si", 0.4986, 0.7486, 0.1733], ["Ge", 0.7514, 0.5014, 0.1733], ["Si", 0.1236, 0.1264, 0.13], ["Si", 0.3764, 0.3736, 0.13], ["Si", 0.1236, 0.6264, 0.13], ["Si", 0.3764, 0.8736, 0.13], ["Si", 0.6236, 0.1264, 0.13], ["Si", 0.8764, 0.3736, 0.13], ["Si", 0.6236, 0.6264, 0.13], ["Si", 0.8764, 0.8736, 0.13], ["Si", 0.9997, 0.001, 0.0869], ["Si", 0.2553, 0.2446, 0.0881], ["Si", 0.9975, 0.5027, 0.088], ["Si", 0.2504, 0.7494, 0.0856], ["Si", 0.4997, 0.0019, 0.0872], ["Si", 0.7527, 0.2483, 0.0861], ["Si", 0.4958, 0.5043, 0.0881], ["Si", 0.7532, 0.7502, 0.0885], ["Ge", 0.1178, 0.3656, 0.0482], ["Si", 0.3852, 0.1293, 0.0425], ["Ge", 0.1177, 0.8694, 0.0416], ["Si", 0.3806, 0.6308, 0.0421], ["Ge", 0.62, 0.3763, 0.0458], ["Si", 0.8861, 0.1316, 0.0421], ["Ge", 0.6282, 0.8761, 0.0453], ["Si", 0.8832, 0.6354, 0.045], ["Si", 0.0303, 0.2323, 0.9977], ["Ge", 0.2407, 0.0117, 0.0011], ["Si", 0.9773, 0.7661, 0.9947], ["Ge", 0.2542, 0.479, 0.0051], ["Si", 0.4843, 0.2794, 0.9988], ["Ge", 0.7699, 0.9915, 0.0006], ["Si", 0.5301, 0.7371, 1.0], ["Ge", 0.7384, 0.5219, 0.0061], ["O", 0.195, 0.5021, 0.9538], ["La", 0.0498, 0.159, 0.7154], ["O", 0.6547, 0.8302, 0.7954], ["O", 0.8834, 0.2286, 0.6622], ["O", 0.4637, 0.4645, 0.4772], ["O", 0.9316, 0.4693, 0.6439], ["O", 0.9158, 0.9878, 0.7181], ["O", 0.0144, 0.1468, 0.7907], ["O", 0.1277, 0.3915, 0.8641], ["O", 0.5588, 0.6487, 0.8779], ["O", 0.2736, 0.2871, 0.4758], ["O", 0.5957, 0.9228, 0.8824], ["La", 0.8896, 0.1368, 0.8984], ["La", 0.7993, 0.459, 0.7095], ["Si", 0.9858, 0.638, 0.7698], ["O", 0.8978, 0.8219, 0.6321], ["O", 0.7866, 0.144, 0.8321], ["O", 0.7296, 0.0319, 0.9487], ["La", 0.5069, 0.0304, 0.5861], ["La", 0.6831, 0.612, 0.8109], ["O", 0.2611, 0.2018, 0.7277], ["La", 0.5585, 0.7389, 0.5296], ["O", 0.6164, 0.6241, 0.4502], ["La", 0.7705, 0.9941, 0.4991], ["O", 0.3839, 0.4345, 0.8878], ["O", 0.8669, 0.8628, 0.9828], ["La", 0.1256, 0.8932, 0.8978], ["La", 0.5996, 0.2192, 0.8008], ["La", 0.4904, 0.2458, 0.49], ["O", 0.2782, 0.773, 0.7069], ["Si", 0.9639, 0.3276, 0.6345], ["O", 0.5301, 0.0271, 0.4794], ["La", 0.2179, 0.1128, 0.8148], ["O", 0.3776, 0.1425, 0.8804], ["O", 0.911, 0.9195, 0.8792], ["O", 0.1261, 0.5883, 0.7764], ["O", 0.2784, 0.9665, 0.9493], ["O", 0.1785, 0.9769, 0.751], ["O", 0.7512, 0.2864, 0.7516], ["La", 0.976, 0.6557, 0.5973], ["O", 0.998, 0.2887, 0.9526], ["O", 0.6686, 0.6483, 0.5866], ["O", 0.9493, 0.2858, 0.5864], ["O", 1.0, 0.3711, 0.7349], ["La", 0.3167, 0.7328, 0.6125], ["O", 0.4639, 0.2395, 0.5578], ["O", 0.1018, 0.1053, 0.8833], ["O", 0.9832, 0.954, 0.4758], ["O", 0.2743, 0.6923, 0.8742], ["O", 0.0531, 0.4817, 0.4849], ["La", 0.1286, 0.4942, 0.6981], ["La", 0.4559, 0.8178, 0.8442], ["O", 0.1704, 0.0992, 0.555], ["La", 0.1922, 0.903, 0.5212], ["O", 0.656, 0.4059, 0.8291], ["O", 0.6566, 0.9043, 0.5564], ["La", 0.8975, 0.0419, 0.6143], ["La", 0.4933, 0.0377, 0.9291], ["O", 0.8566, 0.3471, 0.8822], ["O", 0.991, 0.7819, 0.7825], ["O", 0.3323, 0.438, 0.7284], ["La", 0.2435, 0.2741, 0.9123], ["La", 0.756, 0.804, 0.9086], ["O", 0.8803, 0.3611, 0.4509], ["La", 0.0437, 0.2463, 0.5238], ["La", 0.5607, 0.4805, 0.6053], ["O", 0.0243, 0.7183, 0.9498], ["La", 0.9825, 0.4934, 0.915], ["La", 0.6655, 0.4442, 0.8999], ["O", 0.4602, 0.8789, 0.6351], ["La", 0.2865, 0.4924, 0.8256], ["La", 0.6586, 0.8088, 0.6435], ["O", 0.1222, 0.6562, 0.645], ["O", 0.4449, 0.9391, 0.7752], ["Si", 0.3615, 0.2986, 0.7438], ["O", 0.1866, 0.3715, 0.5586], ["O", 0.2462, 0.9197, 0.8399], ["O", 0.7498, 0.7828, 0.4822], ["O", 0.8083, 0.6105, 0.8835], ["O", 0.1318, 0.7565, 0.5647], ["O", 0.3826, 0.8678, 0.5521], ["La", 0.4592, 0.6287, 0.7205], ["O", 0.2311, 0.7084, 0.4769], ["O", 0.7113, 0.2099, 0.4769], ["La", 0.045, 0.8403, 0.6916], ["O", 0.4794, 0.6183, 0.6483], ["O", 0.3707, 0.37, 0.9854], ["O", 0.8851, 0.5519, 0.7919], ["O", 0.4963, 0.2474, 0.733], ["O", 0.1436, 0.0123, 0.6599], ["O", 0.1053, 0.3094, 0.6518], ["La", 0.6572, 0.184, 0.6875], ["La", 0.8639, 0.9796, 0.7899], ["O", 0.3703, 0.875, 0.4485], ["O", 0.1262, 0.1225, 0.4483], ["O", 0.6536, 0.3798, 0.6602], ["O", 0.6525, 0.5784, 0.7401], ["O", 0.66, 0.0372, 0.7544], ["O", 0.3566, 0.2968, 0.7961], ["O", 0.4076, 0.5952, 0.5615], ["O", 0.4097, 0.6594, 0.7929], ["O", 0.5747, 0.8379, 0.714], ["O", 0.694, 0.0267, 0.6353], ["La", 0.3411, 0.9919, 0.6962], ["O", 0.6242, 0.6289, 0.9827], ["La", 0.9055, 0.327, 0.8066], ["La", 0.2621, 0.5083, 0.512], ["La", 0.3789, 0.6091, 0.925], ["O", 0.5478, 0.2379, 0.9558], ["O", 0.4829, 0.8042, 0.9583], ["O", 0.8908, 0.0766, 0.5465], ["Si", 0.584, 0.9099, 0.7587], ["La", 0.2565, 0.2191, 0.6058], ["O", 0.8005, 0.4662, 0.9595], ["La", 0.2247, 0.7955, 0.7796], ["O", 0.9619, 0.6344, 0.7186], ["O", 0.4189, 0.1344, 0.6449], ["O", 0.1391, 0.1359, 0.9859]]}, "structure_after_r2scan": {"lattice_angstrom": [[10.99, 0.0, 0.0], [0.0, 10.99, 0.0], [0.0, 0.0, 31.709]], "sites_fractional": [["Si", 0.023, 0.0155, 0.4307], ["Si", 0.2286, 0.2257, 0.4303], ["Si", 0.9828, 0.4651, 0.4386], ["Si", 0.277, 0.7635, 0.4294], ["Si", 0.4739, 0.9781, 0.4349], ["Si", 0.7711, 0.2643, 0.4321], ["Si", 0.5149, 0.5204, 0.4324], ["Si", 0.7236, 0.723, 0.4369], ["Ge", 0.1197, 0.3706, 0.3899], ["Si", 0.377, 0.1225, 0.3902], ["Ge", 0.1269, 0.8693, 0.3895], ["Si", 0.3823, 0.6259, 0.3875], ["Ge", 0.6245, 0.373, 0.3913], ["Si", 0.8789, 0.1245, 0.3896], ["Ge", 0.6219, 0.8695, 0.3928], ["Si", 0.8789, 0.6215, 0.3976], ["Si", 0.9981, 0.248, 0.345], ["Ge", 0.2509, 0.9997, 0.3454], ["Si", 0.9954, 0.7445, 0.3485], ["Ge", 0.2495, 0.4996, 0.3467], ["Si", 0.4993, 0.2489, 0.347], ["Ge", 0.7489, 0.9988, 0.3475], ["Si", 0.5017, 0.7511, 0.345], ["Ge", 0.7543, 0.5038, 0.348], ["Si", 0.1236, 0.1264, 0.3033], ["Si", 0.3764, 0.3736, 0.3033], ["Si", 0.1236, 0.6264, 0.3033], ["Si", 0.3764, 0.8736, 0.3033], ["Si", 0.6236, 0.1264, 0.3033], ["Si", 0.8764, 0.3736, 0.3033], ["Si", 0.6236, 0.6264, 0.3033], ["Si", 0.8764, 0.8736, 0.3033], ["Si", 0.9986, 0.0014, 0.2609], ["Si", 0.2514, 0.2486, 0.2609], ["Si", 0.9986, 0.5014, 0.2609], ["Si", 0.2514, 0.7486, 0.2609], ["Si", 0.4986, 0.0014, 0.2609], ["Si", 0.7514, 0.2486, 0.2609], ["Si", 0.4986, 0.5014, 0.2609], ["Si", 0.7514, 0.7486, 0.2609], ["Ge", 0.1236, 0.3736, 0.2176], ["Si", 0.3764, 0.1264, 0.2176], ["Ge", 0.1236, 0.8736, 0.2176], ["Si", 0.3764, 0.6264, 0.2176], ["Ge", 0.6236, 0.3736, 0.2176], ["Si", 0.8764, 0.1264, 0.2176], ["Ge", 0.6236, 0.8736, 0.2176], ["Si", 0.8764, 0.6264, 0.2176], ["Si", 0.9986, 0.2486, 0.1733], ["Ge", 0.2514, 0.0014, 0.1733], ["Si", 0.9986, 0.7486, 0.1733], ["Ge", 0.2514, 0.5014, 0.1733], ["Si", 0.4986, 0.2486, 0.1733], ["Ge", 0.7514, 0.0014, 0.1733], ["Si", 0.4986, 0.7486, 0.1733], ["Ge", 0.7514, 0.5014, 0.1733], ["Si", 0.1236, 0.1264, 0.13], ["Si", 0.3764, 0.3736, 0.13], ["Si", 0.1236, 0.6264, 0.13], ["Si", 0.3764, 0.8736, 0.13], ["Si", 0.6236, 0.1264, 0.13], ["Si", 0.8764, 0.3736, 0.13], ["Si", 0.6236, 0.6264, 0.13], ["Si", 0.8764, 0.8736, 0.13], ["Si", 0.9983, 0.0018, 0.0869], ["Si", 0.2538, 0.2456, 0.0881], ["Si", 0.9963, 0.5037, 0.0883], ["Si", 0.2488, 0.7508, 0.0857], ["Si", 0.4988, 0.0022, 0.0873], ["Si", 0.7513, 0.2495, 0.0861], ["Si", 0.4955, 0.5046, 0.0881], ["Si", 0.7532, 0.7508, 0.0888], ["Ge", 0.116, 0.3678, 0.0486], ["Si", 0.3829, 0.1287, 0.0423], ["Ge", 0.115, 0.8704, 0.0416], ["Si", 0.3793, 0.6324, 0.0423], ["Ge", 0.619, 0.3772, 0.0455], ["Si", 0.8837, 0.1324, 0.0418], ["Ge", 0.6274, 0.8762, 0.046], ["Si", 0.8817, 0.6354, 0.0447], ["Si", 0.0288, 0.2358, 0.9983], ["Ge", 0.2353, 0.0136, 0.0013], ["Si", 0.9742, 0.7683, 0.9946], ["Ge", 0.2528, 0.4815, 0.0064], ["Si", 0.4807, 0.2812, 0.9993], ["Ge", 0.7672, 0.9905, 0.0012], ["Si", 0.529, 0.7394, 0.0005], ["Ge", 0.7353, 0.5242, 0.0062], ["O", 0.1915, 0.5072, 0.9555], ["La", 0.0467, 0.1679, 0.7165], ["O", 0.6474, 0.8396, 0.7967], ["O", 0.8804, 0.2438, 0.6644], ["O", 0.4543, 0.4686, 0.4751], ["O", 0.9259, 0.4747, 0.6385], ["O", 0.9013, 0.0011, 0.7198], ["O", 0.0149, 0.1522, 0.7921], ["O", 0.1269, 0.3943, 0.8617], ["O", 0.5551, 0.6665, 0.8783], ["O", 0.2751, 0.2818, 0.4744], ["O", 0.5806, 0.9378, 0.882], ["La", 0.8776, 0.148, 0.8999], ["La", 0.8012, 0.4686, 0.7086], ["Si", 0.9814, 0.6485, 0.7699], ["O", 0.8905, 0.833, 0.6303], ["O", 0.7825, 0.1568, 0.8338], ["O", 0.7199, 0.0316, 0.9502], ["La", 0.4982, 0.032, 0.587], ["La", 0.6783, 0.6225, 0.8083], ["O", 0.2572, 0.203, 0.7345], ["La", 0.5582, 0.7342, 0.5349], ["O", 0.6164, 0.6212, 0.4486], ["La", 0.7636, 0.995, 0.4997], ["O", 0.3828, 0.4504, 0.8902], ["O", 0.8642, 0.8643, 0.9822], ["La", 0.1102, 0.9038, 0.8968], ["La", 0.5981, 0.2332, 0.8021], ["La", 0.4921, 0.2538, 0.4929], ["O", 0.2848, 0.7702, 0.7063], ["Si", 0.9685, 0.3339, 0.6363], ["O", 0.523, 0.0324, 0.4791], ["La", 0.2166, 0.129, 0.8188], ["O", 0.3605, 0.15, 0.883], ["O", 0.8977, 0.9284, 0.8782], ["O", 0.1222, 0.5996, 0.7772], ["O", 0.2699, 0.9629, 0.9499], ["O", 0.1674, 0.9715, 0.7394], ["O", 0.7521, 0.3007, 0.7536], ["La", 0.9711, 0.6598, 0.5975], ["O", 0.9951, 0.296, 0.9537], ["O", 0.6501, 0.6504, 0.5949], ["O", 0.9783, 0.2665, 0.5914], ["O", 0.0003, 0.3846, 0.7362], ["La", 0.3111, 0.7216, 0.6137], ["O", 0.4959, 0.252, 0.5603], ["O", 0.0888, 0.113, 0.8856], ["O", 0.9756, 0.9577, 0.4739], ["O", 0.2663, 0.6994, 0.8716], ["O", 0.0491, 0.4776, 0.4835], ["La", 0.1349, 0.5091, 0.7003], ["La", 0.4452, 0.826, 0.8438], ["O", 0.1698, 0.0851, 0.5498], ["La", 0.1951, 0.8891, 0.52], ["O", 0.6371, 0.4239, 0.8301], ["O", 0.6559, 0.9075, 0.5587], ["La", 0.8935, 0.0581, 0.6126], ["La", 0.4806, 0.0435, 0.9307], ["O", 0.8501, 0.3589, 0.8822], ["O", 0.9837, 0.7922, 0.7829], ["O", 0.3275, 0.4426, 0.7359], ["La", 0.2356, 0.2901, 0.9144], ["La", 0.738, 0.8128, 0.9077], ["O", 0.8756, 0.3615, 0.4482], ["La", 0.0486, 0.2369, 0.5208], ["La", 0.5411, 0.4637, 0.6079], ["O", 0.0238, 0.7214, 0.9499], ["La", 0.9709, 0.5019, 0.9148], ["La", 0.6507, 0.4637, 0.9002], ["O", 0.4611, 0.8657, 0.6356], ["La", 0.29, 0.5011, 0.8248], ["La", 0.6664, 0.8234, 0.6445], ["O", 0.1134, 0.6708, 0.6462], ["O", 0.4377, 0.9527, 0.7768], ["Si", 0.3604, 0.3009, 0.7476], ["O", 0.1894, 0.359, 0.5563], ["O", 0.2307, 0.9299, 0.838], ["O", 0.7468, 0.781, 0.4828], ["O", 0.8011, 0.6202, 0.8848], ["O", 0.1378, 0.723, 0.5594], ["O", 0.3805, 0.8658, 0.5515], ["La", 0.4558, 0.6317, 0.719], ["O", 0.2287, 0.7047, 0.4726], ["O", 0.7083, 0.2066, 0.4735], ["La", 0.0313, 0.8561, 0.6904], ["O", 0.4155, 0.5701, 0.6505], ["O", 0.3654, 0.37, 0.9868], ["O", 0.8811, 0.562, 0.7921], ["O", 0.4924, 0.25, 0.7328], ["O", 0.0928, 0.0424, 0.6501], ["O", 0.1067, 0.3277, 0.6571], ["La", 0.6685, 0.1878, 0.6919], ["La", 0.8592, 0.9897, 0.7925], ["O", 0.3659, 0.8776, 0.4467], ["O", 0.1243, 0.1224, 0.4454], ["O", 0.6497, 0.3818, 0.6626], ["O", 0.6569, 0.5996, 0.7358], ["O", 0.6561, 0.0495, 0.7584], ["O", 0.3657, 0.2982, 0.8001], ["O", 0.4068, 0.5918, 0.56], ["O", 0.4084, 0.6663, 0.7916], ["O", 0.5632, 0.8605, 0.7151], ["O", 0.6832, 0.038, 0.637], ["La", 0.3563, 0.9834, 0.6987], ["O", 0.6223, 0.6319, 0.9825], ["La", 0.9117, 0.3375, 0.8074], ["La", 0.253, 0.5133, 0.5143], ["La", 0.3629, 0.6259, 0.9256], ["O", 0.5413, 0.2416, 0.9556], ["O", 0.4823, 0.8093, 0.9591], ["O", 0.8855, 0.09, 0.5431], ["Si", 0.5784, 0.9233, 0.7612], ["La", 0.22, 0.2001, 0.6096], ["O", 0.7941, 0.4683, 0.9593], ["La", 0.2162, 0.8045, 0.778], ["O", 0.9604, 0.6452, 0.7185], ["O", 0.3869, 0.1165, 0.6429], ["O", 0.1386, 0.1414, 0.9857]]}, "definitions": "The barrier for holes is the channel's valence edge less the insulator's, and that for electrons is the insulator's conduction edge less the channel's. By our own rule, the glass's valence edge passes over one filled level for every 20 anions, which in oxides usually puts it 0.2 to 0.7 eV under the highest, and with nitrogen can put it further. Its conduction edge passes over up to as many empty levels that are spread over fewer than ten atoms.", "run_times": ["r²SCAN and HSE06 on the channel's crystal in our DFT code (8 atoms): 120 s on 16 vCPUs (Intel Xeon).", "melt, quench and vibrations of the glass with PET-MAD, 6 runs (97 atoms): 786 to 857 s each on 4 vCPUs (Intel Xeon).", "r²SCAN relaxation of the glass in our DFT code, 6 runs (97 atoms): 129 to 767 s each on 16 vCPUs (AMD EPYC, Intel Xeon).", "levels of the glass in our DFT code, once with HSE06 and twice with dielectric-dependent PBE0, 6 runs (97 atoms): 252 to 488 s each on 16 vCPUs (AMD EPYC, Intel Xeon).", "melt and quench of the insulator on the channel with PET-MAD, 10 runs (206 atoms): 601 to 1,225 s each on 16 vCPUs (AMD EPYC, Intel Xeon).", "r²SCAN relaxation of the stack in our DFT code, 10 runs (206 atoms): 216 to 392 s each on 16 vCPUs (AMD EPYC, Intel Xeon)."]}